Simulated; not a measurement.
{"formula": "CsLiThSe3", "space_group": "Cmcm", "property": "refractive index and optical absorption", "method": {"name": "r²SCAN+rVV10 by independent particles, moved to HSE06's gap, without excitons, local fields, phonons or spin–orbit coupling", "program": "dft", "known_error": "In our tests on 54 crystals with direct gaps over 1.2 eV, it missed the refractive index measured below the gap by 3% on average, while Abbe numbers were about a quarter too high, and absorption near the edge was often only half the measured."}, "notes": ["The onsets share the error of HSE06's gap. In our tests on 150 semiconductors to which it gave 1 to 4 eV, HSE06 missed the measured gap by 0.3 eV on average, and was up to about 1 eV too narrow in ionic ones.", "Coordinates of k are in the reciprocal axes of the conventional cell.", "The remaining notes are on the crystal's structure and ground state.", "The gap in r²SCAN+rVV10 is typically 20 to 30% too narrow, by our tests."], "structure": {"cell": {"a": 4.338, "b": 15.314, "c": 11.238}, "sites": [["Cs", "4c", 0, 0.2604, 0.25], ["Li", "4c", 0, 0.5408, 0.25], ["Th", "4a", 0, 0, 0], ["Se", "4c", 0, 0.9507, 0.25], ["Se", "8f", 0, 0.3785, 0.5521]], "relaxed_in": "r²SCAN+rVV10", "starting_structure": "a calculated one from the Alexandria database"}, "values": {"refractive_index_at_long_wavelengths": 2.27, "electronic_permittivity": 5.14, "refractive_index_at_589_nm": 2.41, "refractive_index_at_589_nm_by_polarisation": {"along a": 2.5, "along b": 2.28, "along c": 2.44}, "birefringence_at_long_wavelengths": 0.166, "birefringence_at_589_nm": 0.218, "abbe_number": 12, "onset_of_direct_absorption_at_1_per_μm_eV": 3.44, "onset_above_band_gap_eV": 0.26, "onset_of_direct_absorption_at_10_per_μm_eV": 3.68, "direct_absorption_at_589_nm_per_μm": 0, "efficiency_of_an_ideal_solar_cell_0.5_μm_thick_by_direct_absorption_percent": 1.5}, "ground_state": {"method": "r²SCAN+rVV10", "program": "dft", "energy_above_hull_meV_per_atom": 0, "magnetic_order": "none"}, "notes_on_the_results": {"notes": ["Every transition is moved up by 0.38 eV, which makes the least direct gap 3.19 eV, as in HSE06. That is also its band gap, to within 0.02 eV.", "The transition across r²SCAN+rVV10's least direct gap, at the zone-boundary point k = (0, 1, 0), is forbidden or nearly so: its Kane energy 2|p|²/m is under 0.01 eV. The first transition at that point whose mean Kane energy is 1 eV or more lies 0.24 eV higher.", "Some polarisation reaches 1 per μm at 3.42 eV, and at 3.65 eV all of them do, a spread of 0.23 eV. By axis, it is first reached at 3.42 eV along a, 3.65 eV along b and 3.48 eV along c.", "Up to 10 eV, the mean ε₂, smoothed by 0.1 eV, has peaks of 8.6 at 4.4 eV, 6.4 at 5.3 eV and 7.2 at 7.2 eV.", "Sunlight (AM1.5G) offers 1.1 mA/cm² above the band gap of 3.17 eV, of which a film 500 nm thick on a mirror, with no reflection at its front, absorbs 0.6. With only the radiative loss of a perfect absorber with that gap, a film's efficiency would be 1.5%."]}, "run_times": {"this_property": ["HSE06 single point with band energies (12 atoms, 24 k-points, bands at 8 k-points): 50 s on 16 vCPUs (Intel Xeon).", "r²SCAN+rVV10 single point with independent-particle optics (12 atoms, 81 k-points, 162 bands, k·p interpolation between the k-points): 2.0 min on 4 vCPUs (Intel Xeon).", "r²SCAN+rVV10 single point with independent-particle optics (12 atoms, 81 k-points, 1 k-point for the optics, 52 empty bands): 56 s on 4 vCPUs (Intel Xeon).", "Together these used 25 vCPU-minutes."]}}